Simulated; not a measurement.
{"formula": "Sr3Ga3Ge2SbO14", "space_group": "P321", "property": "dielectric response", "method": {"name": "r²SCAN perturbation theory, at 0 K", "program": "dft", "known_error": "In our tests against measurements, in r²SCAN, electronic permittivities of main-group and closed-shell compounds were typically 4% too high (65 crystals), and static ones under 20 were 4% off (85, mostly measured at room temperature)."}, "notes": ["The indices and the reflectance, at normal incidence, hold well below the gap and above the vibrations, and the polarisability is by Clausius and Mossotti's relation. A single permittivity is a mean over directions, and the single index and the reflectance follow from the mean electronic permittivity. The principal indices are listed lowest first, and the birefringence is their spread.", "Tensors have x along a and y in the plane of a and b, and a Born tensor is that of the atom at its site's listed position, with a row for each direction of the field. An element's sites are numbered in the structure's order.", "The listed frequencies are harmonic, at Γ and transverse, with each degenerate set given once. Stability away from Γ wasn't calculated.", "The static permittivity is for a cell that keeps its shape, so it leaves out any part from a piezoelectric strain.", "The values leave out spin–orbit coupling.", "The remaining notes are on the crystal's structure and ground state.", "The gap in r²SCAN is typically 20 to 30% too narrow, by our tests."], "structure": {"cell": {"a": 8.38, "c": 5.13}, "sites": [["Sr", "3e", 0.4284, 0, 0], ["Ga", "3f", 0.7548, 0, 0.5], ["Ge", "2d", "1/3", "2/3", 0.4715], ["Sb", "1a", 0, 0, 0], ["O", "2d", "1/3", "2/3", 0.8059], ["O", "6g", 0.0897, 0.2187, 0.769], ["O", "6g", 0.16, 0.6974, 0.3239]], "relaxed_in": "r²SCAN", "starting_structure": "a calculated one from the Materials Cloud three-dimensional crystals database, as copied in the data set Massive Atomic Diversity"}, "values": {"static_permittivity": 13.1, "electronic_permittivity": 3.25, "ionic_permittivity": 9.8, "refractive_index": 1.8, "principal_refractive_indices": [1.793, 1.793, 1.819], "birefringence": 0.026, "reflectance_below_the_gap": 0.082, "electronic_polarisability_Å3_per_formula_unit": 31.9, "static_permittivity_tensor": [[10.8, 0, 0], [0, 10.8, 0], [0, 0, 17.5]], "electronic_permittivity_tensor": [[3.22, 0, 0], [0, 3.22, 0], [0, 0, 3.31]], "born_charges_e": [{"site": "Sr", "mean": 2.52, "tensor": [[2.66, 0, 0], [0, 2.48, -0.06], [0, 0.01, 2.42]]}, {"site": "Ga", "mean": 2.91, "tensor": [[3.16, 0, 0], [0, 2.69, 0.4], [0, -0.25, 2.89]]}, {"site": "Ge", "mean": 3.08, "tensor": [[3.15, 0.01, 0], [-0.01, 3.15, 0], [0, 0, 2.92]]}, {"site": "Sb", "mean": 4.42, "tensor": [[4.02, 0, 0], [0, 4.02, 0], [0, 0, 5.21]]}, {"site": "O1", "mean": -1.78, "tensor": [[-1.62, 0.02, 0], [-0.02, -1.62, 0], [0, 0, -2.09]]}, {"site": "O2", "mean": -1.95, "tensor": [[-1.7, -0.04, 0.37], [-0.01, -1.98, 0.41], [0.35, 0.33, -2.18]]}, {"site": "O3", "mean": -1.93, "tensor": [[-2.64, 0.26, -0.02], [0.25, -1.54, -0.09], [-0.05, -0.11, -1.62]]}], "infrared_active_frequencies_cm-1": [49, 98, 101, 110, 118, 127, 137, 153, 174, 177, 188, 201, 225, 243, 246, 271, 289, 304, 323, 336, 371, 471, 480, 500, 516, 540, 561, 639, 660, 707, 742, 786, 796, 822], "permittivity_that_each_adds": [3.23, 0.32, 0.31, 0.15, 0.56, 0.23, 0.1, 0.77, 0.12, 0.58, 0.35, 0.23, 0.17, 0.04, 0.29, 0.16, 0.03, 0.18, 0.19, 0.45, 0.12, 0.1, 0.02, 0.04, 0.17, 0.09, 0.15, 0.25, 0.17, 0.01, 0.13, 0.06, 0.03, 0.0], "other_optical_frequencies_cm-1": [124, 164, 197, 227, 332, 517, 556, 741, 790, 834], "highest_polar_longitudinal_frequency_cm-1": 831}, "ground_state": {"method": "r²SCAN", "program": "dft", "energy_above_hull_meV_per_atom": 0, "magnetic_order": "none"}, "notes_on_the_results": {"notes": ["Of the 9.80 that the ions add to the mean permittivity, 3.23 comes from the vibration at 49 cm⁻¹ (kinetic energy 67% O and 25% Sr). The polar vibrations' mean frequency, weighted by what each adds and taken over inverse squares, is 79 cm⁻¹.", "The lowest optical vibration's kinetic energy is 67% O and 25% Sr, and the highest one's 93% O."]}, "run_times": {"this_property": ["r²SCAN DFPT Γ-point phonons, permittivity and Born charges with their ground state (23 atoms, 36 k-points, 36-point k-mesh for the density and further k-points of its own for the field's response): 70 s on 16 vCPUs (AMD EPYC)."]}}